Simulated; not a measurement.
{"formula": "LiUBr4", "space_group": "C2/m", "property": "band gap", "method": {"name": "HSE06, without phonons or spin–orbit coupling", "program": "dft", "known_error": "We have no test on such magnets, and in our tests on four magnetic dioxides of actinides HSE06 missed the measured gap by 0.3 eV on average."}, "notes": ["Whether the gap is direct is judged in the zone of the magnetic cell, which is twice as large as the crystal's primitive cell and folds its bands.", "Spin–orbit coupling, which is left out, splits a partly filled f shell, and may change this gap markedly.", "The remaining notes are on the crystal's structure and ground state.", "A partly filled 5f shell has several states in r²SCAN, and a calculation can end in one that is up to 0.1 eV per atom above the lowest, with another gap and another ranking of the magnetic orders.", "The ground state's moments on uranium are the spins alone, without the orbital moments that spin–orbit coupling brings. The real moments on uranium, and their order, may be quite different, or they may vanish.", "r²SCAN puts the filled 5f levels of uranium too high and the empty ones too low, so the real gap may be much wider than r²SCAN's, as it was by 1.5 to 2 eV in our tests of three dioxides.", "r²SCAN+rVV10 can choose the wrong magnetic order, or give one to a crystal that really has none."], "values": {"band_gap_eV": 2.21, "gap_type": "direct", "least_direct_gap_eV": 2.21, "band_gap_with_spin_orbit_eV": null}, "structure": {"cell": {"a": 12.788, "b": 4.221, "c": 7.007, "beta": 100.53}, "sites": [["Li", "2a", 0, 0, 0], ["U", "2d", 0, 0.5, 0.5], ["Br", "4i", 0.1298, 0, 0.3677], ["Br", "4i", 0.3805, 0, 0.1141]], "relaxed_in": "r²SCAN+rVV10", "starting_structure": "a calculated one from the Alexandria database"}, "ground_state": {"method": "r²SCAN+rVV10", "program": "dft", "energy_above_hull_meV_per_atom": 86, "band_gap_eV": 1.07, "band_gap_with_spin_orbit_eV": 0.85, "magnetic_order": "antiferromagnetic"}, "notes_on_the_results": {"notes": ["HSE06 with spin–orbit coupling isn't set up here for magnets. The change that the coupling makes in r²SCAN+rVV10 would leave a gap of 1.99 eV, but what it does to this partly filled shell there needn't hold in HSE06."]}, "run_times": {"this_property": ["HSE06 single point with band energies, with its SCF unconverged, 2 runs (12 atoms, 18 k-points, bands at 6 k-points, spin-polarised): 50 s to 2.1 min each on 16 vCPUs (Intel Xeon).", "PBEsol+U single point, 2 runs (12 atoms, 8 k-points, spin-polarised): 16 s to 2.1 min each on 4 vCPUs (Intel Xeon).", "PBEsol+U search for the lowest filling of the orbitals (12 atoms, 8 k-points, spin-polarised, light settings): 2.0 min on 4 vCPUs (Intel Xeon).", "HSE06 single point with band energies (12 atoms, 18 k-points, bands at 6 k-points, spin-polarised): 8.3 min on 16 vCPUs (Intel Xeon).", "Together these used 3.3 vCPU-hours."]}}